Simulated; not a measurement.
{"formula": "NaZnSc(SO4)3", "space_group": "R3c", "property": "spin–orbit splittings at the band edges", "method": {"name": "r²SCAN with spin–orbit coupling", "program": "dft", "known_error": "In our tests on 11 semiconductors with no atom heavier than tellurium, r²SCAN's split-off energies were typically 5% under the measured ones (in Carrier and Wei, arXiv:cond-mat/0403409), while its gaps are usually too narrow, and its spin splittings have had only one test against measurement (Sakano et al., arXiv:1205.3005)."}, "notes": ["The bands, and so the gap, were made self-consistent with spin–orbit coupling, with no atom moved.", "The remaining notes are on the crystal's structure and ground state.", "The gap in r²SCAN is typically 20 to 30% too narrow, by our tests."], "structure": {"cell": {"a": 8.684, "c": 22.08}, "sites": [["Na", "6a", 0, 0, 0.0012], ["Zn", "6a", 0, 0, 0.1465], ["Sc", "6a", 0, 0, 0.3521], ["S", "18b", 0.0047, 0.2985, 0.2469], ["O", "18b", 0.0178, 0.1932, 0.9141], ["O", "18b", 0.0101, 0.2088, 0.1917], ["O", "18b", 0.1383, 0.465, 0.9684], ["O", "18b", 0.1628, 0.4761, 0.2493]], "relaxed_in": "r²SCAN", "starting_structure": "a calculated one from the Materials Project"}, "values": {"r²SCAN_gap_without_the_coupling_eV": 4.95, "r²SCAN_gap_with_the_coupling_eV": 4.95, "valence_top_at": "Γ", "conduction_bottom_at": "Γ", "valence_spin_splitting_meV": 0, "valence_spin_splitting_coefficient_α_eV_Å": "under 0.05", "conduction_spin_splitting_meV": 0, "conduction_spin_splitting_coefficient_α_eV_Å": "under 0.05"}, "ground_state": {"method": "r²SCAN", "program": "dft", "energy_above_hull_meV_per_atom": 0, "magnetic_order": "none"}, "notes_on_the_results": {"notes": ["Without the coupling, neither edge is a threefold level that lies clear of the other bands, so no split-off energy is given.", "Spins at the valence edge: the band's two branches lie within 1 meV of each other. Near Γ they have no splitting that is linear in k, or one with a coefficient under 0.05 eV Å.", "Spins at the conduction edge: the band's two branches lie within 1 meV of each other. Near Γ they have no splitting that is linear in k, or one with a coefficient under 0.05 eV Å."]}, "run_times": {"this_property": ["r²SCAN+SOC single point with band energies (36 atoms, 25 k-points, with a search for the band edges over many further k-points): 3.2 min on 16 vCPUs (Intel Xeon)."]}}